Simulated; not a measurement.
{"formula": "C12H12N2O2S2Zn", "space_group": "Fdd2", "property": "orbital make-up of the electronic states", "method": {"name": "r²SCAN+rVV10, with Löwdin's projections of the states", "program": "our DFT code", "known_error": "In our tests on 61 crystals, our DFT code and VASP agreed within 0.05 eV on a centre and 1 point on a share nine times in ten, but another choice of orbitals often changes a share by 10 to 60% of itself, and typically moves a centre by 0.1 eV, or by 0.3 for an early metal's d and 0.7 for a metal's p."}, "notes": ["Our DFT code projects the states on free atoms' orbitals, made orthogonal by Löwdin's method, and our own script averages over energy, so counts and shares are approximate.", "A shell's centre is the mean energy of the middle 80% of its filled states, over all its element's atoms, and its marks are the means around their 10% and 90% points. Its count includes its share of the bonds, so a formally empty shell has one too.", "In our tests against measurement (in arXiv:1505.05245 and arXiv:2007.11150), r²SCAN put the d states of Zn and Cd 1.6 to 3.2 eV too high.", "Energies are from the valence-band top, and states are counted down to −12 eV, or −17 for Zn 3d. A shell may have gaps between its marks, so its centre is a mean and needn't be a level. Weight in a distant band can pull a mark far out, and the centre too.", "The shares of the highest filled and the lowest empty state are means over any states that are degenerate with them. Those within 0.3 eV can differ, since a flatter band nearby can outweigh that state.", "The rest of the states lies in shells that aren't named, such as most elements' outer s, or in no orbital, as between the atoms. Most metals' empty p shells aren't projected on, so their neighbours' counts and shares take in part of that weight.", "The remaining notes are on the crystal's structure and ground state.", "In a crystal of molecules, the gap in r²SCAN+rVV10 was typically 35 to 45% narrower than by G₀W₀ in our tests."], "caution": "Some of these results are doubtful; see the notes after them.", "values": {"filled_shells": {"N 2p": {"electrons_per_atom": 2.9, "centre_eV": -7.09, "lower_mark_eV": -11.4, "upper_mark_eV": -2.7}, "H 1s": {"electrons_per_atom": 0.7, "centre_eV": -6.57, "lower_mark_eV": -10.0, "upper_mark_eV": -4.5}, "Zn 3d": {"electrons_per_atom": 10.0, "centre_eV": -5.81, "lower_mark_eV": -6.8, "upper_mark_eV": -4.3}, "C 2p": {"electrons_per_atom": 2.7, "centre_eV": -6.01, "lower_mark_eV": -10.1, "upper_mark_eV": -2.1}, "O 2p": {"electrons_per_atom": 4.8, "centre_eV": -4.07, "lower_mark_eV": -8.0, "upper_mark_eV": -1.1}, "S 3p": {"electrons_per_atom": 4.5, "centre_eV": -2.8, "lower_mark_eV": -6.2, "upper_mark_eV": -0.7}}, "shares_within_0.3_eV_of_the_valence_band_top_percent": {"C 2p": 45, "S 3p": 28, "O 2p": 23, "Zn 3d": 1, "N 2p": 1, "the rest": 2}, "shares_within_0.3_eV_of_the_conduction_band_bottom_percent": {"C 2p": 64, "N 2p": 19, "S 3p": 8, "H 1s": 2, "O 2p": 1, "the rest": 6}, "shares_of_the_highest_filled_state_percent": {"C 2p": 44, "S 3p": 29, "O 2p": 23, "Zn 3d": 1, "N 2p": 1, "the rest": 2}, "shares_of_the_lowest_empty_state_percent": {"C 2p": 65, "N 2p": 18, "S 3p": 6, "H 1s": 4, "O 2p": 1, "the rest": 7}}, "structure": {"cell": {"a": 7.977, "b": 25.553, "c": 12.25}, "sites": [["N", "16b", 0.0045, 0.1673, 0], ["H", "16b", 0.0022, 0.4598, 0.047], ["H", "16b", 0.0209, 0.1362, 0.5155], ["H", "16b", 0.0152, 0.0715, 0.316], ["H", "16b", 0.0698, 0.3273, 0.6633], ["H", "16b", 0.0735, 0.2423, 0.9542], ["H", "16b", 0.0885, 0.2688, 0.5857], ["Zn", "8a", 0, 0, 0.9875], ["C", "16b", 0.0156, 0.1145, 0.9882], ["C", "16b", 0.0524, 0.3791, 0.0828], ["C", "16b", 0.067, 0.4326, 0.0998], ["C", "16b", 0.087, 0.2013, 0.9339], ["C", "16b", 0.1052, 0.311, 0.5844], ["C", "16b", 0.1182, 0.0934, 0.902], ["O", "16b", 0.1153, 0.2933, 0.139], ["S", "16b", 0.0926, 0.4264, 0.5755]], "relaxed_in": "r²SCAN+rVV10", "starting_structure": "a measured one from the Crystallography Open Database"}, "ground_state": {"method": "r²SCAN+rVV10", "program": "our DFT code", "energy_above_hull_meV_per_atom": 209, "magnetic_order": "none"}, "notes_on_the_results": {"notes": ["What a shell has below the lowest energy that is counted, as in the 2s bands of N, O and F, is left out, so its count can be short. That limit may run through a band here, so the marks and centres of N 2p, H 1s and C 2p may depend on it."]}, "run_times": {"this_property": ["Our DFT code, r²SCAN+rVV10 single point with density of states (62 atoms, 4×4×4 k-mesh, 9×9×9 k-mesh for the density of states): 3.4 min on 16 vCPUs (AMD EPYC)."]}}